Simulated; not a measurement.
{"formula": "HfSnSi2O7", "space_group": "C2", "property": "point defect", "of": {"defect": "V on Hf's site"}, "method": {"name": "r²SCAN supercell at one k-point, searched from several starting structures in PBEsol, relaxed in VASP, given its energies by single points in our DFT code, corrected for its size, and set against HSE06's band edges", "program": "VASP 6.6.1 for the supercells' structures, with our DFT code for their energies, our DFT code for the band edges and the permittivity, and pydefect 0.10.1 for the correction", "known_error": "Twenty-nine levels of Ti to Cu, nearly all in tetrahedral semiconductors, were 0.2 eV from measured ones on average, but both in gaps of over 3.5 eV were 0.8 too high; formation energies were 0.5 eV off for Schottky and Frenkel pairs, nearly all in halides, and a like calculation of neutral oxygen vacancies was 0.8 eV off. All those tests but the oxygen vacancies' had VASP's energies for the supercells, and not our DFT code's. The cells weren't relaxed again in our DFT code, which would usually change the energies only slightly. A capture's relaxation and emission peak are more sensitive to that."}, "notes": ["Charges from +1 to −3 were calculated, in a supercell of 88 atoms whose images lie 10.6 Å apart. There, at one mean-value k-point, away from Γ, VASP relaxed 29 defect structures with PBEsol, and then, with r²SCAN, the best at each charge that the defect held. A relaxation stops, often at its first step in the second functional, once it is predicted to gain under 4 meV more in the first or 8 meV in the second, and that gain is counted. One that runs out of steps may have up to 50 meV left. The size correction (after Kumagai and Oba) uses a static permittivity of 11 to 68 by axis.", "The remaining notes are on the crystal's structure and ground state.", "The gap in r²SCAN is typically 20 to 30% too narrow, by our tests."], "caution": "Some of these results are doubtful; see the notes after them.", "values": {"host_band_gap_eV": 4.16, "stable_charges": [1, 0, -1, -2, -3], "transition_levels": [{"charges": "+1/0", "above_valence_band_eV": 0.76, "below_conduction_band_eV": 3.4}, {"charges": "0/-1", "above_valence_band_eV": 1.22, "below_conduction_band_eV": 2.95}, {"charges": "-1/-2", "above_valence_band_eV": 2.45, "below_conduction_band_eV": 1.72}, {"charges": "-2/-3", "above_valence_band_eV": 3.4, "below_conduction_band_eV": 0.76}], "formation_energy_with_fermi_level_at_valence_band_top_eV": {"+1": -0.12, "0": 0.64, "-1": 1.86, "-2": 4.3, "-3": 7.7}, "formation_energy_with_fermi_level_in_mid_gap_eV": -0.23, "growth_for_these_energies": {"favours_the_defect": "most", "chemical_potentials_from_elements_at_0_K_eV": {"V": -2.45, "Hf": -6.04}, "in_equilibrium_with": ["the phases into which the crystal would decompose, in its place", "elemental Sn", "solid SiO₂ from the Materials Project", "solid SnO₂ from the Materials Project", "solid HfSiO₄ from the Materials Project", "solid V₃O₅ from the Materials Project"]}, "unpaired_electrons": {"+1": 2, "0": 1, "-1": 2, "-2": 3, "-3": null}, "capture_of_a_carrier": {"charge_before": -2, "captures": "hole", "zero_phonon_line_eV": 2.45, "relaxation_energy_eV": 1.08, "mean_phonon_energy_meV": 75, "huang_rhys_factor": 14.5, "classical_barrier_to_nonradiative_capture_eV": 0.43, "emission_peak_if_radiative_eV": 1.36, "emission_width_at_300_K_eV": 0.71}}, "structure": {"cell": {"a": 7.013, "b": 8.667, "c": 4.661, "beta": 100.49}, "sites": [["Hf", "2a", 0, 0, 0], ["Sn", "2a", 0, 0.3931, 0], ["Si", "4c", 0.2111, 0.6812, 0.428], ["O", "2b", 0, 0.6268, 0.5], ["O", "4c", 0.1373, 0.1926, 0.2632], ["O", "4c", 0.1808, 0.8404, 0.2381], ["O", "4c", 0.2081, 0.0447, 0.7575]], "relaxed_in": "r²SCAN", "starting_structure": "a calculated one from the Open Quantum Materials Database"}, "ground_state": {"method": "r²SCAN", "program": "our DFT code", "energy_above_hull_meV_per_atom": 97, "magnetic_order": "none"}, "notes_on_the_results": {"notes": ["Aligned by the mean electrostatic potential, HSE06's valence-band top lies 0.46 eV below r²SCAN's, and its conduction-band bottom 0.28 eV above r²SCAN's, whose gap is 3.42 eV with the supercell's settings. These values leave out spin–orbit coupling, which narrows the ground state's gap by 0.04 eV. Unless it is said below, a deep level stays put while those edges move, so its depth changes by that edge's shift.", "The formation energies and levels are from single points in our DFT code with r²SCAN, at the same k-point, on the structures that VASP relaxed: the perfect cell's and the defect's at charges of +1, 0, −1, −2 and −3. The elements' energies are our DFT code's too, as the chemical potentials are. The structures, the spins, the orbitals that decide which states count and the relaxation that follows a capture are VASP's. So are r²SCAN's own gap and band edges above, and the energy by which the perfect crystal traps a carrier, which therefore compares only roughly with the energies here.", "At a charge of +1, with two unpaired electrons and 52% of the atoms' spin on one V, it has 6 O at 1.87 to 2.22 Å, where Hf had 6 O at 2.04 to 2.19 Å. At a charge of 0, with one unpaired electron and 81% of the atoms' spin on one V, it has 6 O at 1.88 to 2.11 Å, where Hf had 6 O at 2.04 to 2.19 Å. At a charge of −1, with two unpaired electrons and 97% of the atoms' spin on one V, it has 6 O at 1.98 to 2.16 Å, where Hf had 6 O at 2.04 to 2.19 Å. At a charge of −2, with three unpaired electrons and 98% of the atoms' spin on one V, it has 6 O at 2.10 to 2.23 Å, where Hf had 6 O at 2.04 to 2.19 Å. At a charge of −3, with four unpaired electrons and 81% of the atoms' spin on one V, it has 6 O at 2.10 to 2.25 Å, where Hf had 6 O at 2.04 to 2.19 Å.", "These energies put the crystal 97 meV per atom above its competing phases of other formulas, so it is taken as level with them, which narrows the chemical potentials' range or fixes them.", "At a charge of −2 the defect can capture a hole from the valence-band top, which frees 2.45 eV. The atoms then move, by 2.5 amu^½ Å in mass-weighted distance, and give 1.08 eV to phonons, so the emission peaks at 1.36 eV. Of that relaxation, 0.42 eV is the correction for the cell's size, mostly for the ions' polarisation beyond it. The motion and its forces are only those within the cell. By the forces that set off that motion, the phonons' mean energy is 75 meV, and so the Huang–Rhys factor is 15. That makes the band 0.67 eV wide at half its height in the cold, and 0.71 eV at 300 K. The two states' parabolas cross 0.43 eV up, which is the classical barrier to capture without light. Any error in HSE06's gap passes into these energies. Stiff modes rule the phonons' mean energy, so the Huang–Rhys factor is a lower bound. This isn't the light of a transition within V's own d or f shells, which wasn't calculated. The hole is taken from its band's edge, though by this method it first traps itself in this crystal, by 1.29 eV, which would lower the zero-phonon line by as much. In our tests in GaN, this method's emission peaks were 0.15 to 0.9 eV too low.", "Where V has a partly filled d or f shell, its levels are less sure, since r²SCAN misplaces such a shell. The spin isn't settled, since with two unpaired electrons the charge of −3 lies only about 0.01 eV higher than with four.", "O₂ is taken as no richer than at 1000 K and 1 bar, and all else is at 0 K. With the Fermi level less than 0.12 eV above the valence-band top, or less than 2.31 eV below the conduction-band bottom, its energy is below zero, so it would form until it had pushed the Fermi level back. No growth is in equilibrium with so unstable a crystal. Its own atoms' chemical potentials are on average 0.10 eV higher than those that are used, and one element's may be many times that, which would shift the formation energies, but not the levels.", "By this method, the last hole at a charge of +1 is bound hardly more deeply, if at all, than one that traps itself in the perfect crystal, which gains 1.29 eV with its self-interaction avoided. So it may belong or pass to the host, and that charge may not be stable. By this method, the last electron at a charge of −3 is bound hardly more deeply, if at all, than one that traps itself in the perfect crystal, which gains 1.31 eV with its self-interaction avoided. So it may belong or pass to the host, and that charge may not be stable. Only the nearest neighbours are listed, so longer bonds may be left out. HSE06 often makes so wide a gap too narrow, by a few tenths of an eV or, in the widest, by over 2 eV, so levels may lie further from one edge or both than is given, and one just inside the true gap may be missed. The edges' error also passes into the formation energies of charged states, and of those with a shallow or localised carrier."]}, "run_times": {"this_property": ["Our DFT code, r²SCAN single point (11 atoms, 75 k-points): 14 s on 4 vCPUs (Intel Xeon).", "Our DFT code, HSE06 single point (11 atoms, 36 k-points): 23 s on 16 vCPUs (AMD EPYC).", "Our DFT code, r²SCAN single point with band energies (11 atoms, 196 k-points, bands at 4 k-points): 20 s on 4 vCPUs (Intel Xeon).", "Our DFT code, r²SCAN DFPT Γ-point phonons, permittivity and Born charges with their ground state (11 atoms, 75 k-points, further k-points of its own for the field's response): 23 s on 16 vCPUs (AMD EPYC).", "pydefect, finite-size charge corrections, 33 runs: 2 to 4 s each on 4 vCPUs, summing to 84 s.", "Our DFT code, r²SCAN single point, 6 runs (88 atoms, 1 k-point): from 53 s to 2.5 min (spin-polarised, charged cell) on 4 vCPUs (Intel Xeon), summing to 11 min.", "Its runs, timed or not, include those on the perfect crystal, and any on an element, but not those behind its hull of competing phases."]}}